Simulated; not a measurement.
{"formula": "RhIrAsO6", "space_group": "P-31c", "property": "relaxed structure and formation energy", "method": {"name": "r²SCAN", "program": "Our DFT code, and our DFT code for spin–orbit coupling, in r²SCAN's locally collinear form", "known_error": "On oxides and halides in our tests, it missed measured formation enthalpies by 0.07 eV per atom and volumes by 1% on average. Its competing phases and elements may have used any of our builds. Put on one zero, their energies agreed within 0.13 meV per atom in nine of ten, but about one magnetic run in fifty ended in another state."}, "notes": ["A learned potential took the relaxation's first steps, and DFT finished it. No distortion of lower symmetry was looked for, except any that an order of spins or orbitals brings, so the crystal may be unstable against one.", "The values with spin–orbit coupling rest on a further run, with no atom moved and the spins started along c. All the others leave it out. In our tests on six compounds, our DFT code and VASP differed by 0.01 eV per atom on average in the coupling's effect on the formation energy.", "The hull is built from a list of measured and predicted phases of these elements, in the same method. Most of those were relaxed by a learned potential and then loosely by DFT, which in a few left the potential's cell as it was.", "In our tests the cohesive energies of 22 transition metals missed by 0.4 eV per atom on average, and a compound carries its elements' errors in proportion.", "The states at the Fermi level are averaged over about 0.1 eV.", "The formation energy is relative to fcc Rh, fcc Ir, black As (not its usual form) and O₂ molecules.", "Our list of phases has no other structure of this formula, so none was compared.", "Without a U, r²SCAN can turn an insulating oxide or halide with moments into a metal.", "The magnetic orders were compared without spin–orbit coupling, which is strong on Ir, and can change which is lowest.", "r²SCAN can give a metal moments that are too large, or that the real one lacks, and can choose the wrong order."], "values": {"formation_energy_eV_per_atom": -0.986, "energy_above_hull_meV_per_atom": 81, "cohesive_energy_eV_per_atom": 4.59, "band_gap_eV": 0.0, "states_at_fermi_level_per_eV_per_atom": 0.35, "unenhanced_sommerfeld_coefficient_mJ_per_K2_per_mol_of_atoms": 0.83, "density_g_per_cm3": 8.51, "volume_Å3_per_atom": 10.1, "magnetic_order": "ferromagnetic", "kind_of_order_is_decided_in_this_method": true, "net_moment_μB_per_formula_unit": 0.96, "formation_energy_with_spin_orbit_eV_per_atom": -1.001, "band_gap_with_spin_orbit_eV": 0.0, "states_at_fermi_level_with_spin_orbit_per_eV_per_atom": 0.31, "dimensions_of_bonding": 3, "is_polar": false, "nearest_neighbours_Å": {"As–O": 1.85, "Ir–O": 1.98, "Rh–O": 2.06}, "neighbours": {"Rh": "6 O at 2.06 Å [RhO₆ octahedron, angles 85 to 95°]", "Ir": "6 O at 1.98 Å [IrO₆ octahedron, angles 79 to 96°]", "As": "6 O at 1.85 Å [AsO₆ octahedron, angles 86 to 93°]", "O": "1 As at 1.85 Å, 1 Ir at 1.98 Å and 1 Rh at 2.06 Å"}, "shortest_distances_of_other_pairs_Å": {"Rh–Ir": 3.57}, "lowest_mixture_of_other_formulas": [{"formula": "RhIrO4", "space_group": "Cmmm", "share_of_atoms": 0.667, "formation_energy_eV_per_atom": -0.981, "structure_is_from": "OQMD"}, {"formula": "AsO2", "space_group": "Pnma", "share_of_atoms": 0.333, "formation_energy_eV_per_atom": -1.238, "structure_is_from": "the Materials Project"}], "energy_above_that_mixture_meV_per_atom": 81}, "structure": {"cell": {"a": 4.987, "c": 8.445}, "sites": [["Rh", "2b", 0, 0, 0], ["Ir", "2c", "1/3", "2/3", 0.25], ["As", "2d", "2/3", "1/3", 0.25], ["O", "12i", 0.0189, 0.3599, 0.6294]], "relaxed_in": "r²SCAN", "before_relaxation": {"source": "a calculated one from the Alexandria database", "space_group": "P-31c", "cell": {"a": 5.062, "c": 8.583}, "sites": [["Rh", "2b", 0, 0, 0], ["Ir", "2c", "1/3", "2/3", 0.25], ["As", "2d", "2/3", "1/3", 0.25], ["O", "12i", 0.014, 0.3588, 0.6282]]}}, "notes_on_the_results": {"notes": ["Through its 6 O, Rh shares corners with 6 Ir and 6 As. Through its 6 O, Ir shares edges with 3 As, and corners with 6 Rh. Through its 6 O, As shares edges with 3 Ir, and corners with 6 Rh.", "Spin–orbit coupling takes its largest spin moment from 0.35 to 0.19 μB.", "The run with the coupling was started afresh, and also from larger moments. The starts ended within 0.1 meV per atom of each other, and the first is given.", "With spin–orbit coupling, Ir's spin density can point many ways within each atom, and r²SCAN has no unique form for that. The run with it takes the locally collinear form, which follows the spin's direction at each point. The gap and Ir's spin can depend strongly on that choice, and on the code. The projected form, which is our DFT code's default and takes only the spin along one axis, tends to give narrower gaps, and the multicollinear form wider ones. None is known to be the most accurate. We haven't tested this form's energies or densities of states against another code."]}, "run_times": {"relaxation_and_ground_state": ["The learned potential PET-MAD, first guess at the structure, which DFT may not use (18 atoms): 16 s on 4 vCPUs (Intel Xeon).", "Our DFT code, r²SCAN single point, 6 runs (18 atoms): from 13 s (196 k-points, light settings) to 36 s (196 k-points, spin-polarised, light settings) on 4 vCPUs (Intel Xeon), summing to 2.4 min.", "Our DFT code, r²SCAN single point, 13 runs (spin-polarised): from 6 s (18 atoms, 144 k-points, light settings) to 58 s (36 atoms, 96 k-points, light settings) on 16 vCPUs, summing to 6.2 min.", "Our DFT code, r²SCAN relaxation, 3 runs (18 atoms, spin-polarised): from 16 s (320 k-points, 6 steps) to 54 s (216 k-points, 8 steps) on 16 vCPUs, summing to 92 s.", "Our DFT code, r²SCAN single point with band energies, 3 runs (18 atoms, 600 k-points, spin-polarised): from 16 s (bands at 38 k-points) to 67 s (bands at 151 k-points) on 16 vCPUs, summing to 1.8 min.", "Our DFT code, r²SCAN single point (18 atoms, 144 k-points, with the density of states on a finer mesh, spin-polarised): 2.6 min on 4 vCPUs (Intel Xeon).", "Our DFT code, r²SCAN+SOC single point, 2 runs (18 atoms, 144 k-points, with the density of states on a finer mesh): 20 to 34 min each on 4 vCPUs (Intel Xeon).", "Together these used 6.5 vCPU-hours."]}}